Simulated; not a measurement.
{"series": "dissociative adsorption, as the face changes (reaction: GeH₃Cl(g) → GeH₃* + Cl*; crystal: Ge; cover of the other sites: H)", "what_changes": "the face", "about": "These values are gathered from the members' own records, and the series may have further members that aren't given here. A pair of members is compared in the methods that have both. The methods disagree on it if two put it in opposite orders, each by more than any stated margin, and it's otherwise too close to tell if one is within that margin. Signs are counted likewise. A percentage is null where the mean size is within the margin. Agreement between methods doesn't show that they're right.", "quantities": [{"quantity": "the barrier from the lowest earlier minimum on the surface to the saddle, in eV", "methods_and_checks": ["Plane-wave PAW DFT on slabs in the DFT code, with no zero-point terms. A learned potential proposed the structures, r²SCAN+rVV10 converged them, and any other method is a single point on those. This sort of step missed our check against measurements. Against 3 measured activation energies of hydrides' and HCl's sticking on Si(001) and Ge(001), with zero-point terms added and the lowest of our mechanisms for each, r²SCAN+rVV10 was off by 0.33 eV on average (98% of their mean size), and too low in each. On the same structures the error was 0.26 eV (77%) in HSE06-D3(BJ), 0.21 eV (62%) in rev-vdW-DF2, 0.19 eV (57%) in RPBE. An apparent activation energy of sticking is only a rough measure of the saddle's energy from the gas. RPBE has no dispersion term, so can put a state that dispersion binds, as it does a large adsorbed molecule, far too high. The methods' agreement is therefore also counted without it. A value “on a cluster” is a hybrid's on the slab, corrected to the named method on a cluster that is cut from it, and so isn't independent of that hybrid's."], "members": [{"member": "(001)-2×1, at the two atoms of one dimer (bare Ge and bare Ge)", "r²SCAN+rVV10": 0.45, "HSE06-D3(BJ)": 0.49, "rev-vdW-DF2": 0.49, "RPBE": 0.23, "ωB97M-V on a cluster": 0.63}, {"member": "(110), at two bonded surface atoms (bare Ge and bare Ge)", "r²SCAN+rVV10": 0.36, "HSE06-D3(BJ)": 0.37, "rev-vdW-DF2": 0.42, "RPBE": 0.44, "ωB97M-V on a cluster": 0.49}], "agreement": {"margin": 0.03, "all methods but RPBE and ωB97M-V on a cluster": {"on_each_member's_sign": {"agree": 2, "disagree": 0}, "on_each_pair's_order": {"agree": 1, "disagree": 0}}, "all methods": {"on_each_member's_sign": {"agree": 2, "disagree": 0}, "on_each_pair's_order": {"agree": 0, "disagree": 1}}, "HSE06-D3(BJ) against r²SCAN+rVV10": {"on_each_member's_sign": {"agree": 2, "disagree": 0}, "on_each_pair's_order": {"agree": 1, "disagree": 0}, "mean_difference": 0.025, "mean_absolute_difference_as_percent_of_the_mean_size": 6.2, "mean_absolute_difference_in_changes_between_members_as_percent_of_their_mean_size": 33.3}, "rev-vdW-DF2 against r²SCAN+rVV10": {"on_each_member's_sign": {"agree": 2, "disagree": 0}, "on_each_pair's_order": {"agree": 1, "disagree": 0}, "mean_difference": 0.05, "mean_absolute_difference_as_percent_of_the_mean_size": 12.3, "mean_absolute_difference_in_changes_between_members_as_percent_of_their_mean_size": 22.2}, "RPBE against r²SCAN+rVV10": {"on_each_member's_sign": {"agree": 2, "disagree": 0}, "on_each_pair's_order": {"agree": 0, "disagree": 1}, "mean_difference": -0.07, "mean_absolute_difference_as_percent_of_the_mean_size": 37.0, "mean_absolute_difference_in_changes_between_members_as_percent_of_their_mean_size": 333.3}, "ωB97M-V on a cluster against r²SCAN+rVV10": {"on_each_member's_sign": {"agree": 2, "disagree": 0}, "on_each_pair's_order": {"agree": 1, "disagree": 0}, "mean_difference": 0.155, "mean_absolute_difference_as_percent_of_the_mean_size": 38.3, "mean_absolute_difference_in_changes_between_members_as_percent_of_their_mean_size": 55.6}}}, {"quantity": "the largest rise on the whole way from the reactants to the products, any desorption included, in eV", "methods_and_checks": ["Plane-wave PAW DFT on slabs in the DFT code, with no zero-point terms. A learned potential proposed the structures, r²SCAN+rVV10 converged them, and any other method is a single point on those. This sort of step missed our check against measurements. Against 3 measured activation energies of hydrides' and HCl's sticking on Si(001) and Ge(001), with zero-point terms added and the lowest of our mechanisms for each, r²SCAN+rVV10 was off by 0.33 eV on average (98% of their mean size), and too low in each. On the same structures the error was 0.26 eV (77%) in HSE06-D3(BJ), 0.21 eV (62%) in rev-vdW-DF2, 0.19 eV (57%) in RPBE. An apparent activation energy of sticking is only a rough measure of the saddle's energy from the gas. RPBE has no dispersion term, so can put a state that dispersion binds, as it does a large adsorbed molecule, far too high. The methods' agreement is therefore also counted without it. A value “on a cluster” is a hybrid's on the slab, corrected to the named method on a cluster that is cut from it, and so isn't independent of that hybrid's."], "members": [{"member": "(001)-2×1, at the two atoms of one dimer (bare Ge and bare Ge)", "r²SCAN+rVV10": 0.45, "HSE06-D3(BJ)": 0.49, "rev-vdW-DF2": 0.49, "RPBE": 0.39, "ωB97M-V on a cluster": 0.63}, {"member": "(110), at two bonded surface atoms (bare Ge and bare Ge)", "r²SCAN+rVV10": 0.36, "HSE06-D3(BJ)": 0.37, "rev-vdW-DF2": 0.42, "RPBE": 0.63, "ωB97M-V on a cluster": 0.49}], "agreement": {"margin": 0.03, "all methods but RPBE and ωB97M-V on a cluster": {"on_each_member's_sign": {"agree": 2, "disagree": 0}, "on_each_pair's_order": {"agree": 1, "disagree": 0}}, "all methods": {"on_each_member's_sign": {"agree": 2, "disagree": 0}, "on_each_pair's_order": {"agree": 0, "disagree": 1}}, "HSE06-D3(BJ) against r²SCAN+rVV10": {"on_each_member's_sign": {"agree": 2, "disagree": 0}, "on_each_pair's_order": {"agree": 1, "disagree": 0}, "mean_difference": 0.025, "mean_absolute_difference_as_percent_of_the_mean_size": 6.2, "mean_absolute_difference_in_changes_between_members_as_percent_of_their_mean_size": 33.3}, "rev-vdW-DF2 against r²SCAN+rVV10": {"on_each_member's_sign": {"agree": 2, "disagree": 0}, "on_each_pair's_order": {"agree": 1, "disagree": 0}, "mean_difference": 0.05, "mean_absolute_difference_as_percent_of_the_mean_size": 12.3, "mean_absolute_difference_in_changes_between_members_as_percent_of_their_mean_size": 22.2}, "RPBE against r²SCAN+rVV10": {"on_each_member's_sign": {"agree": 2, "disagree": 0}, "on_each_pair's_order": {"agree": 0, "disagree": 1}, "mean_difference": 0.105, "mean_absolute_difference_as_percent_of_the_mean_size": 40.7, "mean_absolute_difference_in_changes_between_members_as_percent_of_their_mean_size": 366.7}, "ωB97M-V on a cluster against r²SCAN+rVV10": {"on_each_member's_sign": {"agree": 2, "disagree": 0}, "on_each_pair's_order": {"agree": 1, "disagree": 0}, "mean_difference": 0.155, "mean_absolute_difference_as_percent_of_the_mean_size": 38.3, "mean_absolute_difference_in_changes_between_members_as_percent_of_their_mean_size": 55.6}}}, {"quantity": "the saddle's energy from the gas, in eV", "methods_and_checks": ["Plane-wave PAW DFT on slabs in the DFT code, with no zero-point terms. A learned potential proposed the structures, r²SCAN+rVV10 converged them, and any other method is a single point on those. This sort of step missed our check against measurements. Against 3 measured activation energies of hydrides' and HCl's sticking on Si(001) and Ge(001), with zero-point terms added and the lowest of our mechanisms for each, r²SCAN+rVV10 was off by 0.33 eV on average (98% of their mean size), and too low in each. On the same structures the error was 0.26 eV (77%) in HSE06-D3(BJ), 0.21 eV (62%) in rev-vdW-DF2, 0.19 eV (57%) in RPBE. An apparent activation energy of sticking is only a rough measure of the saddle's energy from the gas. RPBE has no dispersion term, so can put a state that dispersion binds, as it does a large adsorbed molecule, far too high. The methods' agreement is therefore also counted without it. A value “on a cluster” is a hybrid's on the slab, corrected to the named method on a cluster that is cut from it, and so isn't independent of that hybrid's."], "members": [{"member": "(001)-2×1, at the two atoms of one dimer (bare Ge and bare Ge)", "r²SCAN+rVV10": -0.18, "HSE06-D3(BJ)": -0.27, "rev-vdW-DF2": -0.08, "RPBE": 0.39, "ωB97M-V on a cluster": -0.14}, {"member": "(110), at two bonded surface atoms (bare Ge and bare Ge)", "r²SCAN+rVV10": -0.1, "HSE06-D3(BJ)": -0.19, "rev-vdW-DF2": 0.04, "RPBE": 0.63, "ωB97M-V on a cluster": -0.08}], "agreement": {"margin": 0.03, "all methods but RPBE and ωB97M-V on a cluster": {"on_each_member's_sign": {"agree": 1, "disagree": 1}, "on_each_pair's_order": {"agree": 1, "disagree": 0}}, "all methods": {"on_each_member's_sign": {"agree": 0, "disagree": 2}, "on_each_pair's_order": {"agree": 1, "disagree": 0}}, "HSE06-D3(BJ) against r²SCAN+rVV10": {"on_each_member's_sign": {"agree": 2, "disagree": 0}, "on_each_pair's_order": {"agree": 1, "disagree": 0}, "mean_difference": -0.09, "mean_absolute_difference_as_percent_of_the_mean_size": 64.3, "mean_absolute_difference_in_changes_between_members_as_percent_of_their_mean_size": 0.0}, "rev-vdW-DF2 against r²SCAN+rVV10": {"on_each_member's_sign": {"agree": 1, "disagree": 1}, "on_each_pair's_order": {"agree": 1, "disagree": 0}, "mean_difference": 0.12, "mean_absolute_difference_as_percent_of_the_mean_size": 85.7, "mean_absolute_difference_in_changes_between_members_as_percent_of_their_mean_size": 50.0}, "RPBE against r²SCAN+rVV10": {"on_each_member's_sign": {"agree": 0, "disagree": 2}, "on_each_pair's_order": {"agree": 1, "disagree": 0}, "mean_difference": 0.65, "mean_absolute_difference_as_percent_of_the_mean_size": 464.3, "mean_absolute_difference_in_changes_between_members_as_percent_of_their_mean_size": 200.0}, "ωB97M-V on a cluster against r²SCAN+rVV10": {"on_each_member's_sign": {"agree": 2, "disagree": 0}, "on_each_pair's_order": {"agree": 1, "disagree": 0}, "mean_difference": 0.03, "mean_absolute_difference_as_percent_of_the_mean_size": 21.4, "mean_absolute_difference_in_changes_between_members_as_percent_of_their_mean_size": 25.0}}}, {"quantity": "the adsorption energy, in eV", "methods_and_checks": ["Plane-wave PAW DFT on slabs in the DFT code, with no zero-point terms. A learned potential proposed the structures, r²SCAN+rVV10 converged them, and any other method is a single point on those. This sort of step missed our check against measurements. Against 3 measured activation energies of hydrides' and HCl's sticking on Si(001) and Ge(001), with zero-point terms added and the lowest of our mechanisms for each, r²SCAN+rVV10 was off by 0.33 eV on average (98% of their mean size), and too low in each. On the same structures the error was 0.26 eV (77%) in HSE06-D3(BJ), 0.21 eV (62%) in rev-vdW-DF2, 0.19 eV (57%) in RPBE. An apparent activation energy of sticking is only a rough measure of the saddle's energy from the gas. RPBE has no dispersion term, so can put a state that dispersion binds, as it does a large adsorbed molecule, far too high. The methods' agreement is therefore also counted without it. A value “on a cluster” is a hybrid's on the slab, corrected to the named method on a cluster that is cut from it, and so isn't independent of that hybrid's."], "members": [{"member": "(001)-2×1, at the two atoms of one dimer (bare Ge and bare Ge)", "r²SCAN+rVV10": -0.64, "HSE06-D3(BJ)": -0.76, "rev-vdW-DF2": -0.57, "RPBE": 0.17, "ωB97M-V on a cluster": -0.77}, {"member": "(110), at two bonded surface atoms (bare Ge and bare Ge)", "r²SCAN+rVV10": -0.46, "HSE06-D3(BJ)": -0.56, "rev-vdW-DF2": -0.38, "RPBE": 0.19, "ωB97M-V on a cluster": -0.57}], "agreement": {"margin": 0.03, "all methods but RPBE and ωB97M-V on a cluster": {"on_each_member's_sign": {"agree": 2, "disagree": 0}, "on_each_pair's_order": {"agree": 1, "disagree": 0}}, "all methods": {"on_each_member's_sign": {"agree": 0, "disagree": 2}, "on_each_pair's_order": {"agree": 0, "disagree": 0, "too_close_to_tell": 1}}, "HSE06-D3(BJ) against r²SCAN+rVV10": {"on_each_member's_sign": {"agree": 2, "disagree": 0}, "on_each_pair's_order": {"agree": 1, "disagree": 0}, "mean_difference": -0.11, "mean_absolute_difference_as_percent_of_the_mean_size": 20.0, "mean_absolute_difference_in_changes_between_members_as_percent_of_their_mean_size": 11.1}, "rev-vdW-DF2 against r²SCAN+rVV10": {"on_each_member's_sign": {"agree": 2, "disagree": 0}, "on_each_pair's_order": {"agree": 1, "disagree": 0}, "mean_difference": 0.075, "mean_absolute_difference_as_percent_of_the_mean_size": 13.6, "mean_absolute_difference_in_changes_between_members_as_percent_of_their_mean_size": 5.6}, "RPBE against r²SCAN+rVV10": {"on_each_member's_sign": {"agree": 0, "disagree": 2}, "on_each_pair's_order": {"agree": 0, "disagree": 0, "too_close_to_tell": 1}, "mean_difference": 0.73, "mean_absolute_difference_as_percent_of_the_mean_size": 132.7, "mean_absolute_difference_in_changes_between_members_as_percent_of_their_mean_size": 88.9}, "ωB97M-V on a cluster against r²SCAN+rVV10": {"on_each_member's_sign": {"agree": 2, "disagree": 0}, "on_each_pair's_order": {"agree": 1, "disagree": 0}, "mean_difference": -0.12, "mean_absolute_difference_as_percent_of_the_mean_size": 21.8, "mean_absolute_difference_in_changes_between_members_as_percent_of_their_mean_size": 11.1}}}, {"quantity": "the reaction energy, in eV", "methods_and_checks": ["Plane-wave PAW DFT on slabs in the DFT code, with no zero-point terms. A learned potential proposed the structures, r²SCAN+rVV10 converged them, and any other method is a single point on those. This sort of step missed our check against measurements. Against 3 measured activation energies of hydrides' and HCl's sticking on Si(001) and Ge(001), with zero-point terms added and the lowest of our mechanisms for each, r²SCAN+rVV10 was off by 0.33 eV on average (98% of their mean size), and too low in each. On the same structures the error was 0.26 eV (77%) in HSE06-D3(BJ), 0.21 eV (62%) in rev-vdW-DF2, 0.19 eV (57%) in RPBE. An apparent activation energy of sticking is only a rough measure of the saddle's energy from the gas. RPBE has no dispersion term, so can put a state that dispersion binds, as it does a large adsorbed molecule, far too high. The methods' agreement is therefore also counted without it. A value “on a cluster” is a hybrid's on the slab, corrected to the named method on a cluster that is cut from it, and so isn't independent of that hybrid's."], "members": [{"member": "(001)-2×1, at the two atoms of one dimer (bare Ge and bare Ge)", "r²SCAN+rVV10": -2.03, "HSE06-D3(BJ)": -2.15, "rev-vdW-DF2": -1.68, "RPBE": -1.22, "ωB97M-V on a cluster": -2.11}, {"member": "(110), at two bonded surface atoms (bare Ge and bare Ge)", "r²SCAN+rVV10": -2.01, "HSE06-D3(BJ)": -2.16, "rev-vdW-DF2": -1.62, "RPBE": -0.95, "ωB97M-V on a cluster": -2.12}], "agreement": {"margin": 0.03, "all methods but RPBE and ωB97M-V on a cluster": {"on_each_member's_sign": {"agree": 2, "disagree": 0}, "on_each_pair's_order": {"agree": 0, "disagree": 0, "too_close_to_tell": 1}}, "all methods": {"on_each_member's_sign": {"agree": 2, "disagree": 0}, "on_each_pair's_order": {"agree": 0, "disagree": 0, "too_close_to_tell": 1}}, "HSE06-D3(BJ) against r²SCAN+rVV10": {"on_each_member's_sign": {"agree": 2, "disagree": 0}, "on_each_pair's_order": {"agree": 0, "disagree": 0, "too_close_to_tell": 1}, "mean_difference": -0.135, "mean_absolute_difference_as_percent_of_the_mean_size": 6.7, "mean_absolute_difference_in_changes_between_members_as_percent_of_their_mean_size": null}, "rev-vdW-DF2 against r²SCAN+rVV10": {"on_each_member's_sign": {"agree": 2, "disagree": 0}, "on_each_pair's_order": {"agree": 0, "disagree": 0, "too_close_to_tell": 1}, "mean_difference": 0.37, "mean_absolute_difference_as_percent_of_the_mean_size": 18.3, "mean_absolute_difference_in_changes_between_members_as_percent_of_their_mean_size": null}, "RPBE against r²SCAN+rVV10": {"on_each_member's_sign": {"agree": 2, "disagree": 0}, "on_each_pair's_order": {"agree": 0, "disagree": 0, "too_close_to_tell": 1}, "mean_difference": 0.935, "mean_absolute_difference_as_percent_of_the_mean_size": 46.3, "mean_absolute_difference_in_changes_between_members_as_percent_of_their_mean_size": null}, "ωB97M-V on a cluster against r²SCAN+rVV10": {"on_each_member's_sign": {"agree": 2, "disagree": 0}, "on_each_pair's_order": {"agree": 0, "disagree": 0, "too_close_to_tell": 1}, "mean_difference": -0.095, "mean_absolute_difference_as_percent_of_the_mean_size": 4.7, "mean_absolute_difference_in_changes_between_members_as_percent_of_their_mean_size": null}}}]}